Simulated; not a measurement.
{"formula": "Ca2MnO4", "space_group": "I4_1/acd", "property": "a calculation that gave no result", "of": {"calculation": "a search for hops in a learned potential", "settings": {"ion": "O", "by": "interstitial", "charge": 0}}, "method": {"name": "a search for hops in a learned potential, for the crystal as relaxed in r²SCAN+U (U = 1.7 eV on Mn)", "program": "UPET 0.3.1, and the DFT code"}, "notes": ["The remaining notes are on the crystal's structure and ground state.", "In our tests on oxides, the gap in r²SCAN with a U missed measured ones by 0.5 eV on average, and was about as often too wide as too narrow.", "r²SCAN+U can choose the wrong magnetic order, or give one to a crystal that really has none."], "structure": {"origin_choice": 2, "cell": {"a": 5.169, "c": 24.134}, "sites": [["Ca", "16d", 0, 0.25, 0.0507], ["Mn", "8a", 0, 0.25, 0.375], ["O", "16d", 0, 0.25, 0.2945], ["O", "16f", 0.2053, 0.4553, 0.125]], "relaxed_in": "r²SCAN+U (U = 1.7 eV on Mn)", "starting_structure": "a calculated one from the Materials Project"}, "ground_state": {"method": "r²SCAN+U", "program": "dft", "energy_above_hull_meV_per_atom": 0, "magnetic_order": "antiferromagnetic"}, "notes_on_the_results": {"notes": ["No barrier is given for interstitial O in a neutral cell in all three directions, since the search in the learned potential failed to reach the saddle of a hop that may decide the barrier. So DFT had no sound path to calculate. The search ran in the learned potential PET-OMat, in a supercell of 112 atoms that repeats every 10.3 Å, with the crystal's lattice held. The interstitial and its saddles were then relaxed again in a cell of 224 atoms (11.6 Å), whose energies are given. The potential has no notion of charge. The interstitial can rest in several forms. Form A is at (0.36, 0.13, 0.02), with 3 Ca at 2.17 to 2.29 Å and 1 O at 1.47 Å. Form B, which is 0.03 eV higher, is at (0.12, 0.11, 0.48), with 3 Ca at 2.18 to 2.29 Å and 1 O at 1.47 Å. Form C, which is 1.44 eV higher, is at (0.32, 0.01, 0.10), with 1 Mn at 1.84 Å and 1 O at 1.44 Å. Energies are counted from the interstitial's lowest form. The interstitial's lowest hops are one from form A to form A, in which 2 atoms move together, by 1.10 and 1.10 Å, with its saddle at 0.38 eV; one from form A to form B, in which 2 atoms move together, by 1.11 and 1.10 Å, at 0.38 eV; another from form A to form B, in which 2 atoms move together, by 1.11 and 1.10 Å, at 0.43 eV; one from form B to form B, in which 2 atoms move together, by 1.11 and 1.11 Å, at 0.43 eV; one from form A to form A, in which 2 atoms move, but not in step, by 2.55 and 2.55 Å, at 0.75 eV. Of 80 candidate hops, 17 were followed to a saddle. The search dropped 28 of the 80 beforehand, for lying over about 5 eV halfway or for sliding to another resting place. As the potential relaxes them, without DFT, the hops that it followed to a saddle cross the crystal in all three directions at 2.15 eV, which is at best an upper limit. That figure doesn't count as a value. Halfway along, and roughly relaxed by the potential in the smaller cell, 3 hops whose saddles weren't reached lie at 0.07 eV (though its saddle is probably over 1.48), 0.17 eV (though its saddle is probably over 1.48) and 0.22 eV. The search broke down there, so that is no result. Their bands had their highest images at 41.51 eV, 2.36 eV and 1.02 eV when given up, which is no result either. Every barrier, place, length and energy here, but the perfect crystal's, comes from structures that the learned potential relaxed and DFT didn't. For such a defect a potential can be much farther from DFT than for a simple ion in a salt. Fixed settings of the search for hops, unless a run says otherwise: BFGS relaxes the defect's forms to 0.015 eV/Å or for 150 steps, whichever comes first. Each hop is first relaxed halfway along, in up to 5 of the roomiest ways past the atoms in between. Only hops that may bear on a barrier, and a few more, get a band, by one of those ways. Another way gets one only if its middle lies below that band's top, so a lower way can be missed. A band starts with 5 to 9 images between its ends, and has springs of 1 eV/Å² and the improved tangent. FIRE moves it to 0.3 eV/Å or for 25 steps, and then, with its top image climbing and looser limits for the others, to 0.04 eV/Å or for 80 steps. A band that passes a resting place is split there. A top image that hasn't settled is then moved on its own, by BFGS. A hop is given up if its ends relax to other places, if over 0.12 eV/Å is left on its top image, or if an atom jumps over 2.2 Å between images. In a larger cell BFGS relaxes each form and saddle to 0.01 eV/Å or for 110 steps, with a saddle kept from moving along its unstable mode, or along its band if none is found. It counts as lost there if its fastest atom's distance to one of its 4 nearest neighbours changes by over 0.3 Å. Any band still running 120 minutes into the search is stopped, and so is any relaxation at 180 minutes. Fixed settings of the denser bands in PET-OMat: up to 12 hops that still have no saddle, and may decide the easiest path or the barrier that was asked for, get such bands from two starts, and keep the lower. Those have 7 to 35 images between their ends, whatever number the run has set, and springs of 5 eV/Å². FIRE moves them whole for up to 250 steps, and only then do their top images climb, by BFGS. They are given up 220 minutes into the search, and in this potential the search's other two limits on time are 180 minutes longer than usual. In the supercell the potential has 0.76 eV for the saddle that limits its own easiest path, and on the same structures, with no atom moved, a second potential, MACE-MPA-0, has 0.90 eV."]}, "run_times": {"this_calculation": ["The learned potential PET-OMat, relaxations and nudged elastic bands for an interstitial's hops, then single points of the smaller cell in MACE-MPA-0 (113 atoms, at least 17 paths, minima and saddles relaxed again with 225 atoms): 4.4 h on 16 vCPUs (Intel Xeon)."]}}